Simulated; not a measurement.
{"material": "amorphous SiO₂/largely crystalline HfO₂ with an oxide layer of 50% Ga and 50% Nb", "family": "dipole layers between amorphous silica and largely crystalline hafnia", "design": {"dopant": "Ga", "codopant": "Nb", "share": 50}, "added_cations_1e14_per_cm2": {"Ga": 3.63, "Nb": 3.63}, "method": "Learned potentials made this structure. NEP89 quenched the two films, and PET-MAD relaxed them, and then, with every mass set to 25 u, melted the middle of the stack at 5000 K, held it at 3200 K for 4.5 ps, cooled it to 1400 K in 9 ps and then to 100 K, and relaxed it. r²SCAN at 500 eV (PAW, Γ point, dipole correction) then relaxed it for up to 12 steps, towards 0.12 eV/Å. Atoms tagged 0 stayed where the potentials put them, and those tagged 2 moved as one body. The undoped stacks' and crystalline oxides' values were calculated beforehand in the DFT code, with the same PAW files. A threshold shift is the vacuum step of a blank, which is the same stack with a layer of HfO₂, less this stack's.", "check_against_measurements": "This method missed its check: for six elements, differences between mean shifts were 0.32 V off, where 0.25 was allowed and predicting no change gives 0.44. That supports a large change's direction, and not its size. The other quantities are unchecked. No measured shift was compared for Ga. No measured shift was compared for Nb.", "limits": "There is no silicon channel, gate metal or fixed charge, and the layer was put at the interface by hand. The potentials have no explicit long-range electrostatics. PET-MAD's energies favour large dipoles more than r²SCAN's do, so it probably exaggerates differences between layers. The slab's free faces can set its gap. The melt's height is fixed by an assumed volume for each oxide, which the added thickness mostly repeats.", "note": "This is one small glass. Its step scatters from glass to glass by 0.6 to 1.2 V, depending on the layer, so only the mean of many is a prediction. A state's shares are as the DFT code divides it among the atoms, and another division would give other shares.", "zero_of_the_shifts": "The blank only adds HfO₂ to HfO₂, which should shift nothing, yet its vacuum step lies 0.26 ± 0.05 V from that of the stack with no layer, for an unknown cause. So the zero of these shifts is unsure by about that much, and those from the blank were mostly more negative than the measured ones. This layer's mean shift is negative from the blank and positive from the stack with no layer, so the calculation doesn't show which way it moves a threshold.", "threshold_shift_of_all_cells_V": {"mean": -0.053, "standard_error": 0.07, "cells": 127, "mean_from_the_stack_with_no_layer": 0.209}, "r2SCAN": {"vacuum_step_hafnia_less_silica_eV": -0.475, "slab_gap_eV": 3.252, "highest_filled_state_shares": {"Si": 0.0, "O": 0.95, "Hf": 0.05, "Ga": 0.0, "Nb": 0.0}, "lowest_empty_state_shares": {"Si": 0.01, "O": 0.34, "Hf": 0.04, "Ga": 0.0, "Nb": 0.62}, "threshold_shift_V": -1.546, "largest_force_left_eV_per_angstrom": 0.099, "dopants": {"Ga": {"effective_coordination_number": 3.91, "oxygen_bond_angstrom": 1.847, "share_of_its_oxygens_on_Si": 0.33, "share_of_its_oxygens_on_Hf": 0.67}, "Nb": {"effective_coordination_number": 4.31, "oxygen_bond_angstrom": 1.88, "share_of_its_oxygens_on_Si": 0.12, "share_of_its_oxygens_on_Hf": 0.71}}, "Si_O_Si_bridges": 44, "oxygens_on_one_Si": 8, "O_O_bonds": 0}, "structure_from_the_learned_potentials": {"cell_angstrom": [10.5, 10.5, 29.0], "elements": "Si O O Si O O Si O O O O O O O O O O O Si Si O Si O O O O Si Si O O Si O O Si Si O Si O Si Si O O O O Si Si O O O O O O O Si Si O O O Si Si Si O O Si O O O Si O O O Si O Hf Hf O Hf O O O Hf O O Hf O O O O O O Hf Hf Hf O O O O Hf O Hf Hf O O Hf Hf O O Hf O Hf Hf O Hf O Hf O Hf O O O O O Hf O O Hf O O O Hf O O O O O O O O O O O Hf O Hf O O O O O O Ga O O O Nb Ga O Nb Nb O O O Nb O O O Ga Ga", "tags": "110110010111001001101111011001000100010100000111100100100011011010001010111222122112212221121211222211121221122221121111221122121121211221221112111111111111111111111111", "positions_angstrom": [[4.261, 9.969, 11.428], [3.527, 6.779, 9.701], [6.627, 9.704, 5.355], [9.547, 1.698, 11.91], [7.589, 6.797, 12.266], [6.718, 4.893, 7.549], [4.509, 2.993, 8.262], [5.906, 2.883, 9.082], [7.6, 8.615, 7.647], [0.192, 6.151, 12.156], [5.251, 5.92, 11.472], [6.987, 9.958, 9.889], [5.556, 5.339, 5.211], [1.045, 4.351, 5.872], [3.985, 9.904, 9.854], [8.348, 3.036, 8.212], [1.243, 9.675, 5.486], [7.256, 4.803, 10.182], [0.427, 5.685, 10.608], [0.204, 8.68, 6.262], [4.497, 8.4, 11.756], [7.035, 0.04, 11.403], [1.684, 3.768, 15.059], [0.704, 7.037, 9.79], [4.457, 6.346, 7.331], [8.025, 1.317, 11.469], [3.998, 6.927, 11.242], [7.862, 9.688, 6.432], [9.864, 2.401, 6.175], [9.823, 4.736, 9.829], [4.021, 10.445, 8.371], [7.293, 3.114, 5.764], [2.915, 6.08, 5.238], [0.42, 3.488, 9.716], [3.371, 5.82, 8.394], [4.822, 3.277, 6.682], [7.117, 3.914, 8.792], [10.218, 0.266, 12.426], [1.555, 5.878, 6.128], [6.795, 6.167, 10.963], [3.652, 4.265, 8.811], [3.831, 10.454, 5.251], [1.917, 5.953, 7.709], [3.85, 1.557, 8.461], [6.113, 4.17, 6.21], [1.348, 6.973, 12.954], [6.799, 7.326, 9.816], [1.07, 8.592, 12.984], [5.5, 0.442, 11.766], [1.891, 1.73, 6.104], [5.171, 9.845, 7.39], [1.532, 4.447, 10.511], [8.015, 0.734, 6.92], [0.844, 2.901, 6.608], [7.57, 8.045, 13.351], [9.223, 9.119, 5.754], [2.683, 10.059, 7.536], [0.941, 3.118, 8.222], [0.193, 8.523, 9.406], [7.622, 8.599, 9.263], [2.395, 0.167, 6.049], [2.726, 6.623, 12.187], [6.383, 7.93, 14.494], [8.362, 2.306, 6.741], [1.12, 9.613, 10.117], [4.749, 7.971, 5.332], [0.517, 7.113, 5.87], [4.431, 6.442, 5.717], [9.134, 8.554, 9.847], [0.293, 8.938, 7.869], [10.431, 2.21, 10.619], [5.069, 9.499, 5.791], [0.165, 2.223, 17.77], [6.463, 1.952, 19.604], [9.156, 3.894, 18.128], [3.73, 9.067, 21.969], [4.848, 7.319, 22.258], [6.213, 0.316, 23.73], [9.788, 8.998, 17.929], [3.729, 5.572, 21.97], [4.845, 0.318, 22.255], [5.823, 7.843, 17.667], [2.706, 2.235, 19.144], [7.511, 9.061, 23.359], [3.73, 2.07, 21.968], [4.715, 7.44, 20.02], [8.981, 5.565, 21.97], [6.257, 2.062, 21.772], [8.655, 0.312, 23.781], [10.185, 7.332, 20.137], [5.763, 9.124, 19.431], [2.262, 9.066, 23.363], [0.92, 5.762, 19.546], [3.406, 3.82, 23.782], [10.081, 0.286, 20.158], [1.934, 7.442, 18.376], [8.655, 3.81, 23.779], [4.845, 3.82, 22.256], [8.66, 7.314, 23.787], [7.508, 2.061, 23.356], [10.386, 9.692, 14.402], [4.335, 2.387, 13.763], [7.815, 2.074, 17.863], [2.26, 2.068, 23.358], [0.597, 2.249, 15.819], [0.964, 3.818, 23.732], [8.982, 9.061, 21.969], [8.916, 9.004, 19.744], [0.263, 5.099, 17.864], [10.099, 7.313, 22.261], [10.095, 3.813, 22.256], [1.011, 9.057, 21.778], [7.51, 5.562, 23.359], [7.421, 10.383, 19.404], [3.277, 0.969, 14.508], [3.412, 7.32, 23.789], [0.818, 1.805, 19.621], [5.362, 5.305, 18.303], [7.41, 7.682, 19.778], [7.692, 3.692, 19.745], [6.258, 9.06, 21.774], [6.218, 7.314, 23.732], [3.948, 3.756, 18.645], [8.143, 5.553, 18.098], [6.214, 3.816, 23.73], [2.26, 5.568, 23.362], [1.738, 0.007, 18.51], [1.007, 2.062, 21.774], [7.063, 1.972, 14.918], [6.873, 5.607, 19.573], [6.258, 5.563, 21.774], [3.856, 7.337, 16.12], [1.008, 5.562, 21.776], [10.454, 3.738, 20.006], [6.788, 10.021, 16.413], [3.406, 0.319, 23.78], [8.98, 2.061, 21.966], [5.094, 2.098, 18.037], [0.968, 7.313, 23.737], [0.964, 0.318, 23.731], [5.147, 3.608, 20.194], [3.981, 6.787, 18.191], [2.743, 1.559, 16.372], [10.096, 0.312, 22.256], [2.868, 5.312, 19.45], [1.139, 9.087, 15.846], [4.172, 5.109, 14.248], [3.0, 0.089, 12.296], [3.246, 4.978, 17.025], [7.426, 9.412, 12.475], [3.551, 0.854, 17.987], [9.532, 0.598, 15.637], [7.006, 4.394, 13.646], [4.321, 9.671, 17.855], [2.699, 5.299, 15.286], [5.376, 3.793, 13.823], [5.025, 0.409, 20.146], [5.293, 8.584, 15.962], [7.766, 1.031, 16.31], [1.25, 0.893, 14.369], [1.465, 6.543, 14.499], [9.547, 2.722, 13.142], [1.097, 8.985, 17.692], [8.966, 8.338, 14.151], [9.314, 3.37, 15.881], [4.351, 9.93, 15.018], [8.292, 3.34, 14.321], [1.311, 10.046, 11.794]]}, "structure_after_r2SCAN": {"cell_angstrom": [10.5, 10.5, 29.0], "elements": "Si O O Si O O Si O O O O O O O O O O O Si Si O Si O O O O Si Si O O Si O O Si Si O Si O Si Si O O O O Si Si O O O O O O O Si Si O O O Si Si Si O O Si O O O Si O O O Si O Hf Hf O Hf O O O Hf O O Hf O O O O O O Hf Hf Hf O O O O Hf O Hf Hf O O Hf Hf O O Hf O Hf Hf O Hf O Hf O Hf O O O O O Hf O O Hf O O O Hf O O O O O O O O O O O Hf O Hf O O O O O O Ga O O O Nb Ga O Nb Nb O O O Nb O O O Ga Ga", "tags": "110110010111001001101111011001000100010100000111100100100011011010001010111222122112212221121211222211121221122221121111221122121121211221221112111111111111111111111111", "positions_angstrom": [[4.32, 9.884, 11.41], [3.532, 6.771, 9.692], [6.627, 9.704, 5.355], [9.628, 1.553, 11.903], [7.694, 6.668, 12.186], [6.718, 4.893, 7.549], [4.509, 2.993, 8.262], [5.902, 2.889, 9.079], [7.6, 8.615, 7.647], [0.218, 6.061, 12.128], [5.303, 5.857, 11.407], [7.046, 9.916, 9.904], [5.556, 5.339, 5.211], [1.045, 4.351, 5.872], [4.047, 9.872, 9.836], [8.348, 3.036, 8.212], [1.243, 9.675, 5.486], [7.308, 4.758, 10.168], [0.439, 5.612, 10.586], [0.204, 8.68, 6.262], [4.514, 8.314, 11.731], [7.103, -0.06, 11.438], [1.8, 3.478, 14.88], [0.7, 6.955, 9.752], [4.457, 6.346, 7.331], [8.075, 1.228, 11.527], [4.037, 6.841, 11.226], [7.862, 9.688, 6.432], [9.864, 2.401, 6.175], [9.83, 4.657, 9.835], [4.021, 10.445, 8.371], [7.293, 3.114, 5.764], [2.915, 6.08, 5.238], [0.429, 3.415, 9.73], [3.371, 5.82, 8.394], [4.822, 3.277, 6.682], [7.117, 3.914, 8.792], [10.262, 0.096, 12.362], [1.555, 5.878, 6.128], [6.838, 6.118, 10.918], [3.652, 4.265, 8.811], [3.831, 10.454, 5.251], [1.917, 5.953, 7.709], [3.85, 1.557, 8.461], [6.113, 4.17, 6.21], [1.419, 6.805, 12.929], [6.831, 7.283, 9.779], [1.2, 8.429, 12.932], [5.566, 0.322, 11.795], [1.891, 1.73, 6.104], [5.171, 9.845, 7.39], [1.545, 4.372, 10.507], [8.015, 0.734, 6.92], [0.844, 2.901, 6.608], [7.666, 7.877, 13.295], [9.223, 9.119, 5.754], [2.683, 10.059, 7.536], [0.941, 3.118, 8.222], [0.229, 8.462, 9.396], [7.66, 8.564, 9.258], [2.395, 0.167, 6.049], [2.787, 6.45, 12.155], [6.451, 7.672, 14.37], [8.362, 2.306, 6.741], [1.203, 9.5, 10.111], [4.749, 7.971, 5.332], [0.517, 7.113, 5.87], [4.431, 6.442, 5.717], [9.171, 8.499, 9.836], [0.293, 8.938, 7.869], [10.463, 2.108, 10.592], [5.069, 9.499, 5.791], [0.292, 1.805, 17.623], [6.595, 1.497, 19.436], [9.289, 3.471, 18.017], [3.855, 8.578, 21.766], [4.972, 6.83, 22.055], [6.337, -0.173, 23.528], [9.94, 8.538, 17.739], [3.853, 5.084, 21.767], [4.97, -0.171, 22.053], [5.931, 7.416, 17.472], [2.857, 1.796, 19.018], [7.636, 8.572, 23.156], [3.855, 1.581, 21.765], [4.862, 6.941, 19.819], [9.105, 5.076, 21.767], [6.381, 1.573, 21.569], [8.78, -0.177, 23.578], [10.324, 6.862, 19.929], [5.902, 8.649, 19.246], [2.387, 8.577, 23.16], [1.094, 5.299, 19.373], [3.531, 3.331, 23.579], [10.21, -0.192, 19.955], [2.094, 6.981, 18.202], [8.78, 3.321, 23.577], [4.97, 3.332, 22.053], [8.785, 6.825, 23.584], [7.632, 1.572, 23.154], [10.499, 9.439, 14.371], [4.522, 2.114, 13.799], [7.972, 1.644, 17.753], [2.384, 1.579, 23.155], [0.699, 1.986, 15.692], [1.088, 3.329, 23.529], [9.107, 8.572, 21.766], [9.057, 8.531, 19.552], [0.423, 4.655, 17.701], [10.224, 6.824, 22.058], [10.22, 3.324, 22.054], [1.136, 8.568, 21.576], [7.635, 5.074, 23.156], [7.542, 9.906, 19.212], [3.39, 0.72, 14.457], [3.536, 6.831, 23.586], [0.964, 1.336, 19.448], [5.517, 4.827, 18.083], [7.536, 7.223, 19.587], [7.815, 3.261, 19.607], [6.383, 8.571, 21.572], [6.343, 6.825, 23.529], [4.095, 3.274, 18.389], [8.274, 5.122, 17.937], [6.338, 3.328, 23.527], [2.384, 5.08, 23.159], [1.904, -0.444, 18.4], [1.131, 1.573, 21.571], [7.179, 1.754, 14.798], [6.988, 5.159, 19.394], [6.382, 5.074, 21.571], [3.934, 6.918, 15.938], [1.133, 5.073, 21.573], [10.598, 3.28, 19.837], [6.845, 9.688, 16.224], [3.531, -0.17, 23.578], [9.104, 1.572, 21.763], [5.267, 1.618, 17.814], [1.093, 6.824, 23.534], [1.089, -0.171, 23.529], [5.256, 3.122, 19.972], [4.124, 6.297, 17.997], [2.854, 1.272, 16.309], [10.221, -0.177, 22.054], [3.03, 4.822, 19.226], [1.299, 8.788, 15.737], [4.228, 4.817, 13.991], [3.062, 0.004, 12.258], [3.42, 4.518, 16.79], [7.503, 9.276, 12.465], [3.695, 0.415, 17.883], [9.592, 0.324, 15.526], [7.126, 4.23, 13.65], [4.442, 9.237, 17.635], [2.819, 5.014, 15.106], [5.524, 3.542, 13.777], [5.124, -0.062, 19.922], [5.321, 8.252, 15.834], [7.81, 0.703, 16.155], [1.351, 0.613, 14.285], [1.516, 6.285, 14.441], [9.704, 2.557, 13.147], [1.252, 8.544, 17.564], [9.071, 8.106, 14.077], [9.428, 3.096, 15.827], [4.364, 9.601, 14.894], [8.405, 3.152, 14.295], [1.383, 9.933, 11.793]]}, "run_times": ["melt and quench of 2 cells with the learned potential PET-MAD, 64 runs (168 atoms): 3,096 to 5,842 s each on 4 vCPUs (AMD EPYC, Intel Xeon).", "r²SCAN relaxation, 127 runs (168 atoms): 116 to 860 s each on 16 vCPUs (AMD EPYC, Intel Xeon).", "HSE06 single point, 4 runs (168 atoms): 423 to 811 s each on 16 vCPUs (AMD EPYC, Intel Xeon)."]}